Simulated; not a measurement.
{"formula": "K2ZnBr4", "space_group": "P2_1", "property": "spontaneous polarisation and its reversal", "method": {"name": "r²SCAN+rVV10, by the Berry phase along a path from a relaxed non-polar structure, at 0 K", "program": "The DFT code, with our own scripts for that structure, the path, the branch and the barrier", "known_error": "In our tests on 22 ferroelectric phases, the polarisation at 0 K was typically 28% from the one measured at finite temperature and usually too high, by half or more in all five with barriers under 5 meV per atom. At worst it was 6.6 times the measured one in SrBi₂Ta₂O₉ and 3.5 times in Sn₂P₂S₆, or 1.9 and 2.3 times other published values, which we took up only after seeing those misses. No measurement tests the barrier or the field."}, "notes": ["The polarisation is the change from the reference, a non-polar structure halfway to the reversed crystal, on the one branch that the Berry phase follows over 6 points of a path from there to the crystal, which are interpolated and not relaxed. It is the charge that this route carries, and one that moves other atoms, or turns whole molecules, can give another size or the opposite sign.", "The reference was relaxed with its symmetry held, and is given with its own axes, origin and order of sites.", "The shifts of the crystal's sites run from the reference to the crystal, and are measured from the mean of the Br atoms.", "The reference is the top of the path. Another route could be easier.", "The ideal field comes from the path's steepest slope of the energy against the polarisation, with the whole crystal turning over at once. Real crystals switch at far lower fields, by moving the walls between domains, if they don't break down first.", "Of six far references that were found, DFT was given only the two that a learned potential, PET-OMat, chose after relaxing each itself. No value here is the potential's.", "The remaining notes are on the crystal's structure and ground state.", "The gap of a halide in r²SCAN+rVV10 is typically 25 to 35% too narrow, by our tests."], "caution": "Some of these results are doubtful; see the notes after them.", "values": {"spontaneous_polarisation_μC_per_cm2": 4.5, "switching_barrier_upper_bound_meV_per_atom": 0.9, "polar_well_depth_upper_bound_meV_per_atom": 0.9, "ideal_switching_field_upper_bound_MV_per_cm": 1.6, "its_components_along_the_axes_μC_per_cm2": {"b": -4.5}, "quanta_between_branches_μC_per_cm2": {"b": 26.4}, "shifts_along_the_polarisation_Å": {"K1": 0.26, "K2": 0.28, "Zn": 0.04, "Br1": 0.13, "Br2": 0.15, "Br3": -0.17, "Br4": -0.11}, "reference_band_gap_eV": 4.27, "reference_energy_above_the_crystal_meV_per_atom": 0.9, "reference_structure": {"space_group": "P2_1/m", "cell": {"a": 7.151, "b": 7.338, "c": 9.008, "beta": 108.8}, "sites": [["K", "2e", 0.2121, 0.25, 0.049], ["K", "2e", 0.2728, 0.25, 0.5723], ["Zn", "2e", 0.7828, 0.25, 0.2049], ["Br", "2e", 0.5813, 0.25, 0.3718], ["Br", "2e", 0.603, 0.25, 0.9284], ["Br", "4f", 0.0066, 0.505, 0.2654]]}}, "structure": {"cell": {"a": 7.167, "b": 7.399, "c": 8.934, "beta": 108.71}, "sites": [["K", "2a", 0.2124, 0, 0.05], ["K", "2a", 0.2704, -0.0021, 0.571], ["Zn", "2a", 0.2189, 0.5308, 0.7961], ["Br", "2a", 0.0181, 0.2634, 0.7427], ["Br", "2a", 0.0241, 0.2702, 0.2703], ["Br", "2a", 0.4006, 0.5582, 0.073], ["Br", "2a", 0.419, 0.5506, 0.6272]], "relaxed_in": "r²SCAN+rVV10", "starting_structure": "a measured one from the Crystallography Open Database"}, "ground_state": {"method": "r²SCAN+rVV10", "program": "dft", "energy_above_hull_meV_per_atom": 0, "magnetic_order": "none"}, "notes_on_the_results": {"notes": ["So low a barrier is near the least that the calculation resolves, and heat or zero-point motion may leave the real crystal non-polar.", "The path has a gap at every point that was calculated.", "The search went on to far references, which take a large shear, or a shift of over 1.2 Å for some atom or 0.56 Å as a root mean square. Their paths' values are printed only for comparison, since a real crystal may well not switch by so long a route.", "A far one, in space group Cmcm, lies 49.4 meV per atom above the crystal. Its unrelaxed path's barrier is 49.4 meV per atom, and it carries 4.5 μC/cm²."]}, "run_times": {"this_property": ["r²SCAN+rVV10 relaxation, 8 runs (14 atoms): from 7 s (3×3×3 k-mesh, 3 steps) to 34 s (24 k-points, 18 steps) on 16 vCPUs (AMD EPYC), summing to 2.1 min.", "r²SCAN+rVV10 single point (14 atoms, 90 k-points): 9 s on 16 vCPUs (AMD EPYC).", "r²SCAN+rVV10 single point with band energies, 2 runs (14 atoms): 7 s (3×3×3 k-mesh, bands at 35 k-points) and 14 s (24 k-points, bands at 73 k-points) on 16 vCPUs (AMD EPYC).", "r²SCAN+rVV10 single point with band energies, 2 runs (14 atoms): 13 s (3×3×3 k-mesh, bands at 4 k-points) and 21 s (24 k-points, bands at 5 k-points) on 4 vCPUs (AMD EPYC).", "r²SCAN+rVV10 single point with Berry-phase polarisation, 7 runs (14 atoms): from 63 s (4×4×4 k-mesh) to 4.1 min (48 k-points) on 4 vCPUs (AMD EPYC), summing to 15 min.", "r²SCAN+rVV10 single point with Berry-phase polarisation, 9 runs (14 atoms, 4×4×4 k-mesh): 32 to 52 s each on 16 vCPUs (AMD EPYC), summing to 6.1 min.", "The learned potential PET-OMat, screening of polarisation-switching paths (14 atoms, 6 paths): 32 s on 4 vCPUs (Intel Xeon).", "Together these used 3.4 vCPU-hours."]}}